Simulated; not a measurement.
{"fragment": "Si3H8", "formula": "Si3H8", "covered_by": "F*, 24 in the cell, or 15.7 a nm²", "face": "TaSi₂(10-12)", "about": "Part of a network of reactions for the thermal atomic layer deposition of TaSi2 on itself. The slab was cut from the crystal at rev-vdW-DF2's lattice (a = 4.800, c = 6.586 Å), and is 7.6 Å thick, with its lowest 52% of atoms held and Si outermost. In rev-vdW-DF2 it had the lowest surface energy of 24 endings of 6 low-index faces that aren't polar, each in its smallest cell, at chemical potentials midway between those of the film's equilibria with its two neighbouring solids. In rev-vdW-DF2's tests of this slab with Cl, CO and an adatom, a finer k-mesh than the energies' moved an energy of adsorption by up to 0.009 eV (0.6%), a wider cell (where the site was the same) by 0.01 eV (0.7%), and more held layers by 0.06 eV (3.8%), where the percentages are of those energies' mean size.", "method": "Plane-wave PAW DFT in our DFT code. rev-vdW-DF2 made the structures and vibrations, from starts that learned potentials proposed, and r²SCAN+rVV10, optB88-vdW and RPBE are single points on those structures. optB88-vdW is close kin to rev-vdW-DF2, so their agreement shows little. RPBE has no dispersion, so it binds large fragments too weakly, to the slab and to each other. A star marks what is adsorbed. Energies are electronic, with no zero-point energy unless they say so. PET-MAD ran with D3 dispersion. The slab is Ta27Si60, with its lowest 45 atoms held, in a cell of 1.53 nm² by 27.5 Å, with a dipole correction. Its k-mesh is 2×2 shifted for structures and 3×3 shifted for energies, which are extrapolated from a Gaussian smearing of 0.2 eV. Each energy had a search for lower electronic states. rev-vdW-DF2's also tested for a magnet, and the other methods have spin only where it found one. In a bond or a structure the slab's atoms are marked (s) and the layer's (l), and z is from the slab's highest atom under the layer alone. Atoms count as bonded within 1.22 times the sum of their covalent radii plus 0.1 Å, and hollows of different stacking aren't told apart. Wavenumbers are with the slab held still, so by the reduced mass the stretch of a bond to one of its atoms is too low, by up to about half where that atom is much the lighter. The layer is held still too, so the stretch of a heavy atom's bond to one of its light atoms can be several times too low. The layer's copies are spectators, and whatever the equation names is added to them. Every structure has that same count, which stay whole on the slab but are arranged anew, and its energy is taken against the layer alone, as its own search arranged it, which needn't be the lowest way. What is added can squeeze the spectators into the rest of a small cell, which can cost more than on a wide face at this coverage. Only a metal atom that is added, bare or in a complex, may bond to spectators, and not if one of its ligands is their like. Any other bond to one counts as another species, and so as another step. Whether such a layer would form, or last at a process's temperature, isn't tested here.", "the_layer_alone_in_rev-vdW-DF2": {"copies_by_their_bonds": {"F to 1 Si": 12, "F to 1 Si and 1 Ta": 11, "F to 2 Si": 1}, "it_rebuilds_the_face": "It moves atoms of the slab by up to about 1.8 Å."}, "known_errors": ["Against 9 binding energies of H, O and small molecules on Ru, Rh and Ir, derived from measurements, the mean absolute error was 0.33 eV (29% of the mean size) in rev-vdW-DF2, 0.49 (43%) in r²SCAN+rVV10, 0.33 (29%) in optB88-vdW and 0.29 (25%) in RPBE. In rev-vdW-DF2, all of them were too strong. RPBE's error is mostly that of NH₃ and two alkanes, which it binds too weakly or not at all. In rev-vdW-DF2, 7 differences between them of over 0.2 eV (0.61 on average) were 25% off, and 100% had the right sign. So rev-vdW-DF2 missed our pass mark (0.2 eV and 25%, with differences under 50% off and 85% right in sign). Trends between faces are barely tested. No measured case had a halogen, a precursor or a large ligand, or was on Mo or a compound.", "That check is of clean faces. Among spectators only two values were checked, water's binding among O on Ru and CO's barrier to burning among O on Rh (with 0.44 of a layer, against the measured 0.5), and the mean absolute error was 0.18 eV (20% of the mean size) in rev-vdW-DF2, 0.33 (37%) in r²SCAN+rVV10, 0.18 (21%) in optB88-vdW and 0.27 (30%) in RPBE. These are too few for a pass.", "A lower arrangement may exist. A fragment that is no step's reactant has seldom had such a start.", "Of 161 random states and tops on covered faces, a search twice as long from another seed found one lower by over 0.1 eV for 29 (18%), by 1.12 eV at most, and only a higher one for 25. It found one for 1 of the 2 that had none.", "In 14 random cases with no spin in the narrower cells, VASP's r²SCAN+rVV10 gave the saddles' heights over their two ends within 0.008 eV of this program's on average (1.0% of their mean size), and 0.04 eV at worst."], "search": "The learned potential PET-MAD relaxed 112 starts, and then 240 changes to the lowest. The starts brought the free molecule down onto the layer or into a hole in it, or took its poses from the clean face, so a lower form may lie behind a barrier. One more had DFT's state on the clean face, held while the spectators settled. Some were set aside, as it broke up (27 starts); one of the slab's atoms left its site (17 starts); a spectator rose out of contact with the slab (3 starts); it bonded to a spectator (2 starts). Another learned potential relaxed the lowest again. DFT relaxed 7 of the proposed structures.", "reaction": "Si3H8(g) → Si3H8*", "its_energy_eV": {"covered": {"rev-vdW-DF2": -0.45, "optB88-vdW": -0.64, "signs": "differ, but only by RPBE's"}, "clean": {"rev-vdW-DF2": -1.15, "r²SCAN+rVV10": -1.23, "optB88-vdW": -1.01, "RPBE": -0.08}}, "rise_from_the_clean_face_eV": {"rev-vdW-DF2": 0.7, "r²SCAN+rVV10": 0.69, "optB88-vdW": 0.38, "signs": "agree"}, "in_rev-vdW-DF2": {"bonded": "no bond to the slab", "bonded_on_the_clean_face": "Si to 1 Si and 2 Ta; H to 1 Ta (×2)", "bonds_to_the_slab_Å": "none, and the nearest contact is 2.59 Å", "own_bonds_Å": {"Si1–H2": 1.49, "Si1–H3": 1.49, "Si1–H4": 1.49, "Si1–Si5": 2.35, "Si5–H6": 1.5, "Si5–H7": 1.55, "Si5–Si8": 2.35, "Si8–H9": 1.49, "Si8–H10": 1.49, "Si8–H11": 1.5}, "bader_charge_e": 0.13, "bader_charges_e": {"Si1": 2.05, "Si5": 1.06, "Si8": 2.06}, "work_function_eV": {"the_layer_alone": 6.43, "with_it": 6.04}, "wavenumbers_cm-1": "33 44 56 60 95 112 133 148 194 368 410 421 434 481 546 592 696 712 831 845 892 911 916 919 923 1757 2132 2145 2149 2163 2177 2178 2192", "to_the_nearest_spectators_Å": ["H9–F(l) 2.72", "Si1–F(l) 3.00", "H3–F(l) 3.05"], "structure_Å": "Si1 0.00 0.00 2.70; H2 -0.47 -0.01 4.12; H3 -0.75 1.05 1.95; H4 1.46 0.28 2.67; Si5 -0.48 -2.14 1.86; H6 -1.96 -2.31 1.79; H7 -0.01 -2.27 0.39; Si8 0.45 -3.86 3.18; H9 0.03 -5.21 2.72; H10 1.94 -3.75 3.20; H11 -0.08 -3.61 4.55; F(l) -0.72 -5.88 0.19; F(l) 0.94 0.09 -0.14; F(l) -1.70 3.56 0.50"}, "notes": ["Si3H8* is bound differently on the clean face (Si to 1 Si and 2 Ta; H to 1 Ta (×2)), so the two faces' values are of unlike states."], "doubts": ["Some of these results are doubtful; see the notes after them."], "notes_on_the_results": {"doubts": ["Si3H8*, with the layer, moves an atom of the slab by about 2.37 Å, so it doesn't simply lie on the face as that was cut.", "In rev-vdW-DF2 1 of 7 starts of Si3H8* didn't stay as they were. The lowest of those moved an atom of the surface by 2.5 Å, 0.25 eV above the given state.", "On PET-MAD 44 of 112 starts of Si3H8* broke up, so it may split where it reaches the slab, as most of those starts put it in a ready hole in the layer. Its state is only the lowest that stayed whole.", "In rev-vdW-DF2 3 of 4 starts of Si3H8* on the clean face didn't stay as they were. The lowest of those became SiH3SiH2* + SiH2* + H*, 0.81 eV below the given state, which may be short-lived.", "On PET-MAD 12 of 48 starts of Si3H8* on the clean face broke up, so it may split as it lands. Its state is only the lowest that stayed whole."]}, "run_times": ["a search for a fragment's layers with the learned potential PET-MAD (123 atoms): 4,101 s on 16 vCPUs (AMD EPYC).", "anneals by molecular dynamics, and relaxations with a learned potential, and not DFT (111 atoms): 147 s on one shared H100.", "relaxations with a learned potential, and not DFT, 2 runs (111 to 122 atoms): 1 to 2 s each on one shared H100.", "rev-vdW-DF2 relaxation of a slab in our DFT code, 12 runs (111 to 122 atoms): 88 to 735 s each on 16 vCPUs (AMD EPYC, Intel Xeon).", "rev-vdW-DF2 single point on a slab in our DFT code, with a search for lower electronic states, 6 runs (111 to 122 atoms): 33 to 805 s each on 16 vCPUs (AMD EPYC, Intel Xeon).", "a search for a fragment's poses with the learned potential PET-MAD (98 atoms): 548 s on 16 vCPUs (AMD EPYC).", "a search for a fragment's poses among spectators with the learned potential PET-MAD (122 atoms): 2,505 s on 16 vCPUs (AMD EPYC).", "a search for spectators' places around a held fragment with the learned potential PET-MAD (122 atoms): 466 s on 16 vCPUs (AMD EPYC).", "r²SCAN+rVV10 single point on a slab in our DFT code, with a search for lower electronic states, 3 runs (111 to 122 atoms): 235 to 907 s each on 16 vCPUs (AMD EPYC, Intel Xeon).", "optB88-vdW single point on a slab in our DFT code, with a search for lower electronic states, 3 runs (111 to 122 atoms): 72 to 173 s each on 16 vCPUs (AMD EPYC).", "RPBE single point on a slab in our DFT code, with a search for lower electronic states, 3 runs (111 to 122 atoms): 60 to 122 s each on 16 vCPUs (AMD EPYC, Intel Xeon).", "rev-vdW-DF2 force constants of an adsorbate by finite differences in our DFT code, 2 runs (122 atoms): 911 to 1,646 s each on 16 vCPUs (AMD EPYC, Intel Xeon)."]}